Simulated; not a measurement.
{"formula": "Mg14ZnNiO16", "space_group": "Pmmm", "property": "Raman spectrum", "method": {"name": "harmonic modes at Γ, from force constants by displacements in r²SCAN+U", "program": "The DFT code, with our own scripts for the modes and their symmetries", "known_error": "In our tests on 11 magnets with a gap, ten of them with a U, half of 62 measured Raman lines were met within 1.2%, and nine in ten within 3.8%."}, "notes": ["Only a few kinds of bond are examined in naming a mode's motion, so it may also stretch others.", "At third order the DFT code takes a magnet only in a GGA without a U, whose gap is usually far too narrow, and the response may then be several times too large.", "Scattering by magnons is left out.", "The remaining notes are on the crystal's structure and ground state.", "In our tests on oxides of divalent Mn or Ni, the gap in r²SCAN with a U was mostly too narrow, by up to 1.8 eV.", "r²SCAN+U can choose the wrong magnetic order, or give one to a crystal that really has none."], "values": {"lines_allowed_by_symmetry": 36, "strongest_line_cm-1": null, "strongest_line_percent_of_area": null, "strongest_line_efficiency_1e-9_per_cm_per_sr": null, "total_efficiency_1e-9_per_cm_per_sr": null, "lines": [{"frequency_cm-1": 214, "symmetry": "B2g", "kinetic_energy_and_motion": "Mg 72%, O 28%"}, {"frequency_cm-1": 214, "symmetry": "B3g", "kinetic_energy_and_motion": "Mg 72%, O 28%"}, {"frequency_cm-1": 215, "symmetry": "B1g", "kinetic_energy_and_motion": "Mg 72%, O 28%"}, {"frequency_cm-1": 215, "symmetry": "B3g", "kinetic_energy_and_motion": "Mg 72%, O 28%"}, {"frequency_cm-1": 263, "symmetry": "Ag", "kinetic_energy_and_motion": "Mg 92%"}, {"frequency_cm-1": 267, "symmetry": "B3g", "kinetic_energy_and_motion": "Mg 92%"}, {"frequency_cm-1": 316, "symmetry": "B1g", "kinetic_energy_and_motion": "Mg 88%"}, {"frequency_cm-1": 317, "symmetry": "B2g", "kinetic_energy_and_motion": "Mg 88%"}, {"frequency_cm-1": 323, "symmetry": "Ag", "kinetic_energy_and_motion": "Mg 70%, O 30%"}, {"frequency_cm-1": 327, "symmetry": "Ag", "kinetic_energy_and_motion": "Mg 72%, O 28%"}, {"frequency_cm-1": 341, "symmetry": "Ag", "kinetic_energy_and_motion": "Mg 94%"}, {"frequency_cm-1": 344, "symmetry": "Ag", "kinetic_energy_and_motion": "Mg 100%"}, {"frequency_cm-1": 363, "symmetry": "Ag", "kinetic_energy_and_motion": "O 86%"}, {"frequency_cm-1": 370, "symmetry": "B3g", "kinetic_energy_and_motion": "O 70%, Mg 30%"}, {"frequency_cm-1": 376, "symmetry": "B3g", "kinetic_energy_and_motion": "Mg 98%"}, {"frequency_cm-1": 377, "symmetry": "B1g", "kinetic_energy_and_motion": "Mg 99%"}, {"frequency_cm-1": 377, "symmetry": "B2g", "kinetic_energy_and_motion": "Mg 99%"}, {"frequency_cm-1": 379, "symmetry": "B3g", "kinetic_energy_and_motion": "Mg 76%, O 24%"}, {"frequency_cm-1": 414, "symmetry": "B3g", "kinetic_energy_and_motion": "Mg 64%, O 36%"}, {"frequency_cm-1": 417, "symmetry": "Ag", "kinetic_energy_and_motion": "Mg 75%, O 25%"}, {"frequency_cm-1": 419, "symmetry": "B2g", "kinetic_energy_and_motion": "O 71%, Mg 29%; stretches Mg–O"}, {"frequency_cm-1": 420, "symmetry": "B3g", "kinetic_energy_and_motion": "O 67%, Mg 33%; stretches Mg–O"}, {"frequency_cm-1": 420, "symmetry": "B1g", "kinetic_energy_and_motion": "O 72%, Mg 28%; stretches Mg–O"}, {"frequency_cm-1": 422, "symmetry": "B3g", "kinetic_energy_and_motion": "O 70%, Mg 30%; stretches Mg–O"}, {"frequency_cm-1": 448, "symmetry": "Ag", "kinetic_energy_and_motion": "O 99%"}, {"frequency_cm-1": 450, "symmetry": "Ag", "kinetic_energy_and_motion": "O 100%"}, {"frequency_cm-1": 456, "symmetry": "B1g", "kinetic_energy_and_motion": "O 88%; stretches Mg–O"}, {"frequency_cm-1": 456, "symmetry": "B2g", "kinetic_energy_and_motion": "O 88%; stretches Mg–O"}, {"frequency_cm-1": 500, "symmetry": "B3g", "kinetic_energy_and_motion": "O 99%; stretches Mg–O"}, {"frequency_cm-1": 500, "symmetry": "B1g", "kinetic_energy_and_motion": "O 99%; stretches Mg–O"}, {"frequency_cm-1": 501, "symmetry": "B2g", "kinetic_energy_and_motion": "O 99%; stretches Mg–O"}, {"frequency_cm-1": 502, "symmetry": "B3g", "kinetic_energy_and_motion": "O 98%; stretches Mg–O"}, {"frequency_cm-1": 587, "symmetry": "B3g", "kinetic_energy_and_motion": "O 70%, Mg 30%"}, {"frequency_cm-1": 596, "symmetry": "Ag", "kinetic_energy_and_motion": "O 77%, Mg 23%"}, {"frequency_cm-1": 626, "symmetry": "Ag", "kinetic_energy_and_motion": "O 71%, Mg 29%"}, {"frequency_cm-1": 629, "symmetry": "Ag", "kinetic_energy_and_motion": "O 72%, Mg 28%"}], "optical_modes_by_where_symmetry_allows_them": {"Raman": "12Ag + 6B1g + 6B2g + 12B3g", "infrared": "19B1u + 19B2u + 17B3u", "neither Raman nor infrared": "2Au"}}, "structure": {"cell": {"a": 4.207, "b": 8.412, "c": 8.417}, "sites": [["Mg", "1a", 0, 0, 0], ["Mg", "1c", 0, 0, 0.5], ["Mg", "2o", 0.5, 0.2503, 0], ["Mg", "2p", 0.5, 0.2512, 0.5], ["Mg", "2s", 0.5, 0, 0.2501], ["Mg", "2t", 0.5, 0.5, 0.2511], ["Mg", "4u", 0, 0.2508, 0.2505], ["Zn", "1e", 0, 0.5, 0], ["Ni", "1g", 0, 0.5, 0.5], ["O", "1b", 0.5, 0, 0], ["O", "1d", 0.5, 0, 0.5], ["O", "1f", 0.5, 0.5, 0], ["O", "1h", 0.5, 0.5, 0.5], ["O", "2m", 0, 0.2473, 0], ["O", "2n", 0, 0.2487, 0.5], ["O", "2q", 0, 0, 0.2503], ["O", "2r", 0, 0.5, 0.2519], ["O", "4v", 0.5, 0.2508, 0.25]], "relaxed_in": "r²SCAN+U (U = 2.4 eV on Ni)", "starting_structure": "a calculated one from the Materials Project"}, "ground_state": {"method": "r²SCAN+U", "program": "dft", "energy_above_hull_meV_per_atom": 6, "magnetic_order": "antiferromagnetic"}, "notes_on_the_results": {"notes": ["The run for the Raman lines' strengths gave no result.", "A separate calculation of its harmonic spectrum, by frozen waves, found no imaginary mode at its own wavevectors."]}, "run_times": {"this_property": ["r²SCAN+U finite-difference Γ-point phonons with their ground state (64 atoms, 3×3×3 k-mesh, spin-polarised): 20 min on 16 vCPUs (AMD EPYC).", "PBEsol single point (64 atoms, 3×3×3 k-mesh, spin-polarised): 21 s on 16 vCPUs (Intel Xeon).", "PBEsol DFPT Raman tensors and χ⁽²⁾ with their ground state, stopped by an error (64 atoms, 3×3×3 k-mesh, spin-polarised): 16 min on 16 vCPUs (AMD EPYC).", "Together these used 9.6 vCPU-hours."]}}